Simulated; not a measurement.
{"formula": "Na3LiPu2O6", "space_group": "C2/m", "property": "magnetic ground state among collinear orders", "method": {"name": "r²SCAN", "program": "dft", "known_error": "On compounds of Ce, Yb and the actinides in our tests, it told rightly whether a magnet has a net moment or is an antiferromagnet in 29 of 41, and gave moments to 30 of 43 that have no magnetic order."}, "notes": ["The moments are spins alone, and a site's is that within a sphere whose radius is about 0.4 of its atom's shortest bond.", "A label such as O2 counts that element's sites, in the structure's order.", "The values with spin–orbit coupling rest on a further run, with no atom moved and the spins started along c. All the others leave it out. A small change in an actinide's spin doesn't show that the coupling matters little.", "A partly filled 5f shell has several states in r²SCAN, and a calculation can end in one that is up to 0.1 eV per atom above the lowest, with another gap and another ranking of the magnetic orders.", "The moments on plutonium are the spins alone, without the orbital moment, which opposes the spin and is usually as large or larger. The real moments on plutonium, and their order, may be quite different, or they may vanish.", "r²SCAN puts the filled 5f levels of plutonium too high and the empty ones too low, so the real gap may be much wider than r²SCAN's, as it was by 1.5 to 2 eV in our tests of three dioxides.", "With spin–orbit coupling a gap in r²SCAN is usually too narrow, so it needn't be nearer the real one than the gap without."], "caution": "Some of these results are doubtful; see the notes after them.", "structure": {"cell": {"a": 5.804, "b": 10.215, "c": 5.764, "beta": 109.09}, "sites": [["Na", "2a", 0, 0, 0], ["Na", "4g", 0, 0.3457, 0], ["Li", "2d", 0, 0.5, 0.5], ["Pu", "4h", 0, 0.1657, 0.5], ["O", "4i", 0.2237, 0, 0.7182], ["O", "8j", 0.248, 0.3242, 0.7167]], "relaxed_in": "r²SCAN", "starting_structure": "a calculated one from the Alexandria database"}, "values": {"magnetic_order": "antiferromagnetic", "kind_of_order_is_decided_in_this_method": true, "net_moment_μB_per_formula_unit": 0.0, "site_moments_μB": {"Pu": [3.54, -3.54], "O2": [0.05, -0.05]}, "with_spin_orbit": {"sizes_of_spin_moments_μB": {"Pu": 3.38}}, "without_it_on_the_same_k_points": {"sizes_of_spin_moments_μB": {"Pu": 3.54}}, "list_of_orders": [{"order": "the ground state's order (spins opposed in none of the Pu–Pu pairs at 3.37 Å, all at 3.40 Å and none at 5.76 Å)", "energy_meV_per_magnetic_atom": -6.3}, {"order": "spins opposed in none of the Pu–Pu pairs at 3.37 Å, all at 3.40 Å and all at 5.76 Å", "energy_meV_per_magnetic_atom": -6.2}, {"order": "parallel spins", "energy_meV_per_magnetic_atom": 0}, {"order": "spins opposed in none of the Pu–Pu pairs at 3.37 Å, none at 3.40 Å and all at 5.76 Å", "energy_meV_per_magnetic_atom": 0.3}, {"order": "spins opposed in all of the Pu–Pu pairs at 3.37 Å, all at 3.40 Å and all at 5.76 Å", "energy_meV_per_magnetic_atom": 33}]}, "ground_state": {"method": "r²SCAN", "program": "dft", "energy_above_hull_meV_per_atom": 35}, "notes_on_the_results": {"notes": ["By their coarse meshes of k-points, the list's energies can be several meV off.", "Spins are opposed in 1/3 of the Pu–Pu pairs at 3.38 Å. The spins form (010) layers 1.7 to 3.4 Å apart, two up and two down.", "This is the lowest state found from 12 collinear starts. The list's distances and energies, per Pu, are from rougher runs with fewer k-points, on the structure relaxed from parallel spins. With the two compared states relaxed and with the full k-points, this state lies 7.2 meV per Pu below parallel spins. The list leaves out further states, from +11.6 up."]}}